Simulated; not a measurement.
{"defect": "a vacancy of O", "passivant": "NH", "place": "1.0 Å into the amorphous Al₂O₃ from interface 1, the upper As-terminated (001) face of In₀.₅Ga₀.₅As under Al₂O₃", "stack": "Al₂O₃ on As-terminated In₀.₅Ga₀.₅As(001)", "series": ["the passivants of one O vacancy (at O246, a vacancy of O) in a stack of Al₂O₃ on As-terminated In₀.₅Ga₀.₅As(001), by the passivant"], "model": "The clean cell has 247 atoms and is 11.8 × 11.7 Å in the plane. It repeats 20 Å of In₀.₅Ga₀.₅As and 12 Å of amorphous Al₂O₃, with no vacuum. The cell is a periodic stack of 20 Å of In₀.₅Ga₀.₅As(001), at its own r²SCAN lattice in the plane, and 12 Å of amorphous Al₂O₃, of about 3.2 g/cm³. The alloy is ordered, with In and Ga in alternate planes that are normal to the interface. The channel's two faces have 13 As–Al and 4 As–H bonds, and 4 As–As between their own atoms. The film has just enough oxygen to close every shell. The learned potentials NEP89 and PET-MAD melted the film and cooled it over about 110 ps, with restraints that kept the faces' chosen bonds, the layers and a small dipole, and kept it from crystallising. It was chosen from several such quenches for a clean gap and a weak field in the channel, in r²SCAN. r²SCAN made and undid 12 defects in it, to let it settle, and relaxed its atoms and its period. A real interface has many local structures, and this is only one model. Its faces' As was allowed to bond to the film's metal but not to O, which sets a large dipole. Seven As atoms there are threefold. In HSE06 the film's bands, and probably its defects' levels with them, lie 1.7 eV lower against the channel than on a cation-terminated (001) face, and the barrier for electrons is 1.1 eV in place of 2.8. Measured barriers are nearer the latter.", "method": "Plane-wave PAW DFT in our DFT code, with waves that fade out about a cutoff of 510 eV and end at 561, the one k-point (¼, ¼, ¼) and 0.01 eV of Gaussian smearing. The meta-GGA r²SCAN and the screened hybrid HSE06 each relaxed all the atoms, at a fixed lattice. The learned potential PET-MAD, which knows no charge, relaxed 112 starts of the bare defect and 90 with the passivant, and proposed their forms. Rough neutral single points, and then the relaxed states' orbitals, suggested which charges could be stable with the Fermi level between about -1.6 and 1.4 eV on HSE06's scale below. No charge past ±4 was tried, nor past ±2 in a cell that differs from the clean one only by an O atom or an added H. r²SCAN relaxed the likeliest forms, and any that were built by rule, with the charge +2, +1 or 0 when bare and 0, −1 or −2 with the passivant. In each charge that the bare defect or the passivated one held, it also relaxed any new form among the lowest two that another learned potential found from those forms and 32 or more distortions. For the bare and the passivated defect that search had two rounds, whose starts and forms are counted together, repeats included. The second had more and other distortions, and handed up to twice as many forms to r²SCAN. HSE06 relaxed the lowest of them, and further starts. Each charge's lowest state was then solved again with a free spin and a search for lower electronic states. A charge counts only if it stays at the defect, and its periodic images are removed by this study's own solution of Komsa and Pasquarello's model for layered dielectrics. The single points are only of the charges that HSE06 holds. So small a cell can't show a shallow level. A layer's band edges are calculated apart, in the same functional on a k-mesh, and lined up by the potential at its inner atoms. They are the bulk material's, and lack a thin layer's confinement, though a monolayer's are those of the lone sheet. A crystal's have r²SCAN's shift from spin–orbit coupling, which nothing else has, and a glass's lie in the tails of its bands. No energy has vibrations or temperature.", "known_errors": "Against 10 measured activation energies of H₂'s reaction with dangling bonds and of the H's loss, with zero-point terms, HSE06 was 0.35 eV off on average (16% of their size). That missed our marks, but beat predicting no change between like cases. The others' mean misses were: HISS 0.36 eV (17%), r²SCAN 0.39 eV (18%). At the Si and Ge of a channel, its barriers counted from H₂ in the gas were on average 0.33 eV too low (21%), and its energies to free an H atom 0.48 eV too high (18%). Some of the measured barriers count from H₂ dissolved in the oxide, which could move that first error by 0.1 eV (6%) either way. Those are all in Si, SiGe, SiC or SiO₂, and no other material's, passivant's or step's energy was checked. r²SCAN's anharmonic X–H stretches were on average 2.6% from 12 measured ones, some of them on free surfaces. That failed our check, as it did no better between like cases than predicting no change. Against 10 measured levels of dangling bonds at Si and SiC under SiO₂, HSE06 was 0.58 eV off on average (28% of the gap). That failed our check, as it did no better between like cases than predicting no change. On Si its +1/0 levels were on average 0.31 eV too low (28%), and its 0/−1 levels 0.13 eV too high (12%). On SiC those of a C adatom over a second-layer C, which may not be the measured centre, were 2.01 eV too high (62%). Against 46 measured levels of main-group defects in bulk crystals, placed in the middle of such stacks' channels, HSE06 gave a value for 43, and was 0.13 eV off on average (7% of the gap). That missed our marks, but beat predicting no change between like cases. Against 24 measured levels of transition metals placed likewise, HSE06 was 0.18 eV off on average (13% of the gap). That passed our check. Against 9 measured levels in insulators, which are less surely assigned, HSE06 gave a value for 7, and was 0.54 eV off on average (8% of the insulator's calculated gap), mostly too low. That missed our marks, but beat predicting no change between like cases. Against 36 measured valence offsets at insulators, HSE06 was 0.73 eV off on average (36% of their size), mostly too low. That missed our marks, but beat predicting no change between like cases. HSE06's isotropic hyperfine couplings were a median of 22% from 9 measured ones. That missed our marks, but beat predicting no change between like cases. This stack's HSE06 barrier for holes from In₀.₅Ga₀.₅As into amorphous Al₂O₃, as a mean over its interfaces, is 1.17 eV (44%) over one laboratory's measurement. This stack's HSE06 barrier for electrons from the valence edge of In₀.₅Ga₀.₅As into amorphous Al₂O₃, as a mean over its interfaces, is 1.76 eV (52%) under the median of 2 laboratories' measurements. A 4×4 k-mesh moved r²SCAN's formation energies of seven defects by up to 0.03 eV (about 1%) in a stack on Si that is 12 Å wide, and a Si vacancy's by 0.18 eV (about 5%) in one of 11 Å. The search for forms had one round unless the method says two, and it can miss a lower one, above all in a glass. After one round, a harder search put some charge over 0.1 eV lower in r²SCAN in 18 of 70 random defects, by 0.55 eV on average (19% of those formation energies) and up to 1.3. After two, a third round did so in 8 of 50 others, by 0.47 eV on average (23% of those formation energies) and up to 1.0. A state with fewer than two unpaired electrons had our DFT code's light search for lower electronic states, and its standard one lowered none of 180 such states. In 139 defects, VASP's r²SCAN levels on the same structures differed by 0.02 eV on average (0.8% of the first layer's HSE06 gap). In 73 cases drawn at random, a wider search from another seed found a passivated form over 0.1 eV lower in r²SCAN for 21, by up to 3.44 eV (74% of its binding energy). In 69 cases, VASP's r²SCAN binding energy on the same structures differed by 0.03 eV on average (0.5%).", "notes": ["Bare: In HSE06 these atoms have left their sites in the clean stack, by up to 2.2 Å: in charge 0, As103. The energies and levels of such a charge include that rearrangement.", "Bare: No vacancy was annealed. An ionic glass can close up around an ionised one, so charge +2 may reach lower forms, which would raise its levels. In two bulk cells of amorphous IGZO, anneals gained 0.5 to 0.9 eV, though much of that may have been the glass's own ageing.", "Bare: Other charges were tried only in r²SCAN, which gave none that HSE06 took up. This cell can't show a shallow level.", "Bare: The defect may have further levels in its own layer's wider gap, since a charge whose orbital lies in the bands of In₀.₅Ga₀.₅As can't be kept on it here.", "With the passivant: Other charges were tried only in r²SCAN, which gave none that HSE06 took up. This cell can't show a shallow level.", "With the passivant: The defect may have further levels in its own layer's wider gap, since a charge whose orbital lies in the bands of In₀.₅Ga₀.₅As can't be kept on it here."], "conventions": "Edges, levels and orbitals count from each functional's own valence edge of In₀.₅Ga₀.₅As, where that layer comes nearest to the bare defect. A built-in field makes that edge vary with depth, which moves any energy that changes the charge. A binding energy is what it takes to remove the passivant, and a reaction energy is negative where passivation gives energy off. An energy at an edge or at mid-gap has the Fermi level there in In₀.₅Ga₀.₅As, and each defect in its lowest held charge. Atoms keep their numbers in the clean stack, added ones follow those, and z runs across the layers. Each near atom is at its periodic image nearest the defect, so a bond may cross the cell's edge. An IAO charge is an atom's charge in our DFT code's intrinsic atomic orbitals.", "band_edges_eV": {"HSE06": {"In₀.₅Ga₀.₅As": {"valence": 0.0, "conduction": 0.52}, "amorphous Al₂O₃": {"valence": -4.03, "conduction": 1.41}}, "HISS": {"In₀.₅Ga₀.₅As": {"valence": 0.0, "conduction": 0.84}, "amorphous Al₂O₃": {"valence": -4.64, "conduction": 1.87}}, "TASK": {"In₀.₅Ga₀.₅As": {"valence": 0.0, "conduction": 0.83}, "amorphous Al₂O₃": {"valence": -3.74, "conduction": 2.38}}, "r²SCAN": {"In₀.₅Ga₀.₅As": {"valence": 0.0, "conduction": 0.19}, "amorphous Al₂O₃": {"valence": -3.37, "conduction": 1.0}}, "G₀W₀ from HSE06, in the bulk crystal, on HSE06's scale, with no like correction to the defect's levels": {"known_error": "G₀W₀'s edges aren't shown to be better than the hybrids'. It has no vertex terms or vibrations, its gap of Si is 1.41 eV, or 26% over the 1.12 measured at room temperature, and a start from r²SCAN made seven crystals' gaps 6 to 15% narrower.", "In₀.₅Ga₀.₅As": {"valence": -0.53, "conduction": 0.14}}}, "binding_energy_eV": {"against a free NH radical": {"with both in charge 0": {"HSE06": 5.52, "HISS": 5.63, "r²SCAN": 5.68}, "at the valence edge": {"HSE06": 5.52, "HISS": 5.63, "r²SCAN": 5.68}, "at mid-gap": {"HSE06": 5.52, "HISS": 5.63, "r²SCAN": 5.68}, "at the conduction edge": {"HSE06": 5.52, "HISS": 5.63, "r²SCAN": 5.68}}}, "reaction_energy_at_mid-gap_eV": {"exchanging atoms with N₂ molecules and H₂ molecules": {"HSE06": -2.06, "HISS": -2.33, "r²SCAN": -2.22}, "from NH₃, giving off H₂": {"HSE06": -0.94, "HISS": -1.1, "r²SCAN": -1.23}}, "effect on the gap of In₀.₅Ga₀.₅As": {"bare, it is neutral across the gap; with the passivant, it is neutral across the gap": ["HSE06", "HISS", "r²SCAN"]}, "lowest_held_charges_as_the_Fermi_level_rises_through_that_gap": {"bare": {"HSE06": ["0"], "HISS": ["0"], "TASK": ["0"], "r²SCAN": ["0"]}, "passivated": {"HSE06": ["0"], "HISS": ["0"], "r²SCAN": ["0"]}}, "charge_transition_levels_eV": {"bare": "No deep level was found.", "passivated": "No deep level was found."}, "agreement_of_the_functionals": {"spread_of_the_binding_energy_at_mid-gap": "0.16 eV, or 3% of HSE06's binding energy", "all_give_the_reaction_with_the_elements_one_sign": true, "all_give_one_effect_on_the_gap": true}, "bare_at_mid-gap_in_HSE06": [{"charge": "0", "net_spin_moment_mu_B": 0, "atoms": [{"atom": "Al180", "bonds_angstrom": {"O151": 1.786, "O128": 1.789, "O154": 1.843, "As103": 2.432}, "bond_angles_degrees": [93.4, 107.8, 108.1, 111.7, 114.8, 118.3], "iao_charge": 1.15, "iao_charge_in_the_clean_stack": 1.36}, {"atom": "Al114", "bonds_angstrom": {"O191": 1.704, "O132": 1.846, "As103": 2.434, "As102": 2.517}, "bond_angles_degrees": [103.4, 104.7, 106.4, 107.5, 110.7, 123.2], "iao_charge": 0.93, "iao_charge_in_the_clean_stack": 1.11}, {"atom": "Al171", "bonds_angstrom": {"O145": 1.783, "O151": 1.87, "As103": 2.394, "As100": 2.421}, "bond_angles_degrees": [92.5, 95.8, 100.4, 110.5, 125.2, 128.8], "iao_charge": 0.8, "iao_charge_in_the_clean_stack": 1.11}, {"atom": "Ga96", "bonds_angstrom": {"As88": 2.402, "As104": 2.41, "As87": 2.452}, "bond_angles_degrees": [112.2, 118.9, 127.6], "iao_charge": 0.18, "iao_charge_in_the_clean_stack": 0.07}, {"atom": "As103", "bonds_angstrom": {"Al171": 2.394, "Al180": 2.432, "Al114": 2.434, "In95": 2.625}, "bond_angles_degrees": [71.5, 101.7, 109.3, 109.4, 113.0, 133.4], "iao_charge": -0.45, "iao_charge_in_the_clean_stack": -0.18}, {"atom": "As100", "bonds_angstrom": {"Al171": 2.421, "Ga92": 2.447, "In93": 2.621}, "bond_angles_degrees": [97.1, 106.0, 121.1], "iao_charge": -0.34, "iao_charge_in_the_clean_stack": -0.14}, {"atom": "O191", "bonds_angstrom": {"Al210": 1.692, "Al114": 1.704}, "bond_angles_degrees": [137.4], "iao_charge": -0.95, "iao_charge_in_the_clean_stack": -0.89}], "distances_across_the_defect_angstrom": {"Al180–Al171": 2.82, "Al180–Al114": 3.77, "Al114–Al171": 4.03}, "new_bonds_angstrom": {"As100–Al171": 2.42, "As103–Al114": 2.43, "As103–Al180": 2.43, "Al119–O228": 2.27, "O137–Al138": 2.16}, "broken_bonds_angstrom": {"Ga96–As103": 4.53, "As100–As103": 4.34, "Al171–O191": 3.95}, "largest_move_of_a_host_atom_angstrom": {"within 5 Å": 2.17, "beyond": 0.57}, "included_correction_for_periodic_images_eV": -0.02}], "passivated_in_HSE06": [{"charge": "0", "net_spin_moment_mu_B": 0, "atoms": [{"atom": "N248", "bonds_angstrom": {"H249": 1.012, "Al180": 1.835, "Al114": 1.844, "Al171": 2.03}, "bond_angles_degrees": [90.2, 91.1, 111.9, 112.5, 112.7, 130.5], "iao_charge": -1.04}, {"atom": "H249", "bonds_angstrom": {"N248": 1.012}, "iao_charge": 0.3}], "new_bonds_angstrom": {"Al114–N248": 1.84, "Al171–N248": 2.03, "Al180–N248": 1.84, "N248–H249": 1.01}, "largest_move_of_a_host_atom_angstrom": {"within 5 Å": 0.17, "beyond": 0.13}, "included_correction_for_periodic_images_eV": 0.0, "near_atoms_angstrom": {"N248": [0.13, 0.15, 0.46], "H249": [-0.13, -0.15, -0.46], "Al180": [-1.26, 0.08, 1.65], "Al114": [1.95, 0.05, 0.74], "Al171": [0.18, 2.17, 0.62], "O151": [-1.25, 1.85, 1.87], "As103": [-0.18, 2.37, -1.79], "O191": [2.04, 1.83, 1.18], "In95": [-1.28, 0.14, -2.81], "O132": [2.05, -0.68, 2.39], "O128": [-2.91, -0.5, 1.35], "O154": [-0.47, -0.52, 3.18], "O148": [-0.66, -2.89, 1.48], "As98": [-2.17, -2.05, -1.54], "As102": [3.3, -1.13, -1.01], "Al157": [1.21, 0.25, 3.7], "Al213": [-0.55, -2.32, 3.22], "O145": [0.21, 3.95, 0.92], "Al135": [-3.71, -1.7, 0.2]}}], "hydrogen's_vibrations_in_r²SCAN": {"charge": "0", "stretches_with_only_that_bond's_atoms_moving_per_cm": [{"bond": "N248–H249", "length_angstrom": 1.014, "with_H": {"harmonic": 3489, "anharmonic_fundamental": 3317}, "with_D": {"harmonic": 2549, "anharmonic_fundamental": 2458}}]}, "higher_forms_with_the_passivant": {"charge 0": {"r²SCAN": [{"eV_higher": 1.21, "net_spin_moment_mu_B": 0, "new_bonds_angstrom": {"As98–H249": 1.51, "Al114–N248": 1.78, "Al171–N248": 1.89, "Al180–N248": 1.77}, "broken_bonds_angstrom": {"Al184–O214": 2.66}}, {"eV_higher": 1.43, "net_spin_moment_mu_B": 0, "new_bonds_angstrom": {"As98–H249": 1.53, "Al114–N248": 1.78, "Al171–N248": 1.88, "Al180–N248": 1.78}, "broken_bonds_angstrom": {"Al184–O214": 2.62}}]}}, "run_times": ["r²SCAN relaxation in our DFT code, 16 runs (246 to 247 atoms): 140 to 942 s each on 16 vCPUs (AMD EPYC).", "search of the defect's forms with the learned potential PET-MAD, 4 runs (246 to 248 atoms): 146 to 944 s each on 16 vCPUs (AMD EPYC, Intel Xeon).", "r²SCAN single point with a search for lower states in our DFT code, 2 runs (246 to 247 atoms): 108 to 140 s each on 32 vCPUs (AMD EPYC).", "r²SCAN rough single points on the proposed forms in our DFT code, 12 runs (246 to 248 atoms): 31 to 332 s each on 16 vCPUs (AMD EPYC, Intel Xeon, Intel Xeon 6975P-C).", "relaxations with a learned potential, and not DFT, 4 runs (246 to 248 atoms): 7 to 19 s each on one shared H100.", "HSE06 relaxation in our DFT code, 2 runs (246 to 247 atoms): 280 to 466 s each on 32 vCPUs (AMD EPYC, Intel Xeon).", "HSE06 single point with a search for lower states in our DFT code (247 atoms): 54 s on one H200.", "HSE06 single point with a search for lower states in our DFT code (246 atoms): 1,334 s on 60 vCPUs (Intel Xeon).", "HISS single point with a search for lower states in our DFT code, 2 runs (246 to 247 atoms): 81 to 82 s each on one H200.", "TASK single point with a search for lower states in our DFT code, 2 runs (246 to 247 atoms): 102 to 144 s each on 32 vCPUs (AMD EPYC).", "r²SCAN relaxation in our DFT code, 12 runs (248 atoms): 15 to 41 s each on one H100.", "r²SCAN single point with a search for lower states in our DFT code (248 atoms): 19 s on one H100.", "HSE06 relaxation in our DFT code (248 atoms): 22 s on one H100.", "HSE06 single point with a search for lower states in our DFT code (248 atoms): 54 s on one H100.", "HISS single point with a search for lower states in our DFT code (248 atoms): 71 s on one H100.", "r²SCAN displacements of hydrogen in our DFT code (248 atoms): 683 s on 16 vCPUs (AMD EPYC 9755)."]}